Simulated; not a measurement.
{"formula": "BaSrAuP", "space_group": "F-43m", "property": "infrared spectrum", "method": {"name": "r²SCAN+rVV10, from the harmonic vibrations at Γ and the Born charges, with the response to a field in r²SCAN", "program": "dft", "known_error": "In our tests of r²SCAN on 200 measured infrared and Raman lines of 41 crystals, half of the frequencies were within 1.6% and nine in ten within 7%, soft ones worst, but no intensity was compared with a measurement."}, "notes": ["By symmetry, the optical modes are 3T2, seen in both Raman and infrared spectra.", "Only a few kinds of bond are examined in naming a mode's motion, so it may also stretch others.", "The lines are at their harmonic, transverse frequencies. Stability away from Γ wasn't calculated. Intensities are areas, averaged over directions and for a mole of the formula as it's written. A relative one has the largest as 100. Only the main shares of the kinetic energy are given.", "The values leave out spin–orbit coupling."], "caution": "The crystal's structure or ground state is in some doubt; see the notes after the results.", "values": {"infrared_active_lines": 3, "strongest_line_cm-1": 154, "its_intensity_km_per_mol": 2545, "total_intensity_km_per_mol": 2598, "highest_polar_longitudinal_frequency_cm-1": 221, "lines": [{"frequency_cm-1": 71, "symmetry": "T2", "relative_intensity": 0, "raman_active": true, "kinetic_energy": "Au 57%, Ba 23%"}, {"frequency_cm-1": 111, "symmetry": "T2", "relative_intensity": 2, "raman_active": true, "kinetic_energy": "Sr 63%, Ba 37%"}, {"frequency_cm-1": 154, "symmetry": "T2", "relative_intensity": 100, "raman_active": true, "kinetic_energy": "P 87%", "motion": "stretches Ba–P and Sr–P"}]}, "structure": {"cell": {"a": 7.657}, "sites": [["Ba", "4a", 0, 0, 0], ["Sr", "4b", 0.5, 0.5, 0.5], ["Au", "4c", 0.25, 0.25, 0.25], ["P", "4d", 0.75, 0.75, 0.75]], "relaxed_in": "r²SCAN+rVV10", "starting_structure": "a calculated one from the Alexandria database"}, "ground_state": {"method": "r²SCAN+rVV10", "program": "dft", "energy_above_hull_meV_per_atom": 67, "magnetic_order": "none"}, "notes_on_the_results": {"notes": ["The Born charges, as means over directions and each element's atoms, are 2.73 for Ba, 2.72 for Sr, −0.64 for Au and −4.81 for P. A flat surface's strongest phonon polariton, at which the permittivity is −1, lies at 217 cm⁻¹.", "The remaining notes are on the crystal's structure and ground state.", "At its size, the gap in r²SCAN+rVV10 is typically 20 to 40% too narrow, by our tests, and can be under half the real one."]}, "run_times": {"this_property": ["r²SCAN+rVV10 finite-difference Γ-point phonons with their ground state (4 atoms, 6×6×6 k-mesh): 50 s on 4 vCPUs (Intel Xeon).", "r²SCAN DFPT permittivity and Born charges with their ground state (4 atoms, 6×6×6 k-mesh, 10×10×10 k-mesh for the density and further k-points of its own for the field's response): 1.7 min on 4 vCPUs (Intel Xeon).", "Together these used 10 vCPU-minutes."]}}